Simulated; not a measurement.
{"formula": "LiGdSe2", "space_group": "R-3m", "property": "dielectric response", "method": {"name": "r²SCAN finite displacements for the vibrations and the Born charges, by forces and Berry phases, and PBEsol perturbation theory for the electronic permittivity, at 0 K, in its magnetic order and averaged over that order's domains", "program": "dft", "known_error": "In our tests on magnetic insulators, nearly all with a U, PBEsol's electronic permittivity on its own structures was typically 17% above the measured one (17 crystals, whose mean errors ran from 5 to 40%), and in CrN, where it stood in as it does here, both permittivities were about 35% above those of one measured film."}, "notes": ["The indices and the reflectance, at normal incidence, hold well below the gap and above the vibrations, and the polarisability is by Clausius and Mossotti's relation. A single permittivity is a mean over directions, and the single index and the reflectance follow from the mean electronic permittivity. The principal indices are listed lowest first, and the birefringence is their spread.", "Tensors have x along a and y in the plane of a and b, and a Born tensor is that of the atom at its site's listed position, with a row for each direction of the field.", "The listed frequencies are harmonic, at Γ and transverse, with each degenerate set given once. Stability away from Γ wasn't calculated.", "The remaining notes are on the crystal's structure and ground state.", "The gap in r²SCAN is typically 20 to 30% too narrow, by our tests.", "r²SCAN can choose the wrong magnetic order, or give one to a crystal that really has none."], "caution": "Some of these results are doubtful; see the notes after them.", "structure": {"cell": {"a": 4.107, "c": 19.494}, "sites": [["Li", "3a", 0, 0, 0], ["Gd", "3b", 0, 0, 0.5], ["Se", "6c", 0, 0, 0.2511]], "relaxed_in": "r²SCAN", "starting_structure": "a calculated one from the Materials Project"}, "values": {"static_permittivity": 20.9, "electronic_permittivity": 7.36, "ionic_permittivity": 13.5, "refractive_index": 2.71, "principal_refractive_indices": [2.512, 2.807, 2.807], "birefringence": 0.295, "reflectance_below_the_gap": 0.213, "electronic_polarisability_Å3_per_formula_unit": 15.4, "static_permittivity_tensor": [[22.3, 0, 0], [0, 22.3, 0], [0, 0, 18.1]], "electronic_permittivity_tensor": [[7.88, 0, 0], [0, 7.88, 0], [0, 0, 6.31]], "born_charges_e": [{"site": "Li", "mean": 1.43, "tensor": [[1.27, 0, 0], [0, 1.27, 0], [0, 0, 1.74]]}, {"site": "Gd", "mean": 3.62, "tensor": [[4.27, 0, 0], [0, 4.27, 0], [0, 0, 2.32]]}, {"site": "Se", "mean": -2.52, "tensor": [[-2.77, 0, 0], [0, -2.77, 0], [0, 0, -2.03]]}], "infrared_active_frequencies_cm-1": [117, 141, 144, 245], "permittivity_that_each_adds": [1.71, 3.43, 7.89, 0.51], "other_optical_frequencies_cm-1": [127, 167], "highest_polar_longitudinal_frequency_cm-1": 297}, "ground_state": {"method": "r²SCAN", "program": "dft", "energy_above_hull_meV_per_atom": 0, "magnetic_order": "antiferromagnetic"}, "notes_on_the_results": {"notes": ["Those differ slightly, which adds to the error of any difference between the runs, and can by itself fail a check.", "Perturbation theory here doesn't take r²SCAN with spin, so the electronic permittivity is PBEsol's, on the same structure. HSE06 gave no electronic permittivity. The response to a field didn't converge with the k-points of our usual mesh, and no finer one was run. So PBEsol stood in for HSE06. In our tests PBEsol+U's value was 8 to 34% above HSE06's in seven magnets, and 81% in one with a narrow gap, so it doesn't compare well with another crystal's in HSE06.", "Of the 13.5 that the ions add to the mean permittivity, 7.89 comes from the vibration at 144 cm⁻¹ (kinetic energy 77% Li and 18% Se), 3.43 from that at 141 cm⁻¹ (45% Se, 33% Gd and 21% Li) and 1.71 from that at 117 cm⁻¹ (45% Gd, 33% Se and 21% Li). The polar vibrations' mean frequency, weighted by what each adds and taken over inverse squares, is 141 cm⁻¹.", "The lowest optical vibration's kinetic energy is 45% Gd, 33% Se and 21% Li, and the highest one's 76% Li and 18% Gd.", "The structure's symmetry forbids piezoelectricity.", "For comparison, the crystal was relaxed again and calculated wholly in PBEsol. Its volume there is 4.4% smaller. Its gap on the k-mesh is then 1.40 eV. That gives a mean electronic permittivity of 7.63 and a static one of 19.1, with the lowest vibration at 120 cm⁻¹. That relaxation, and any run in PBEsol with phonons or Berry phases, count in this record's times, but not in its values.", "A separate calculation in HSE06, on the structure that is given, and free to go on to a finer k-mesh, gave a mean electronic permittivity of 6.01.", "The remaining notes are on the crystal's structure and ground state.", "Learned potentials relaxed some other structures of this formula and put them higher, and DFT didn't calculate them, so one may still be lower."]}, "run_times": {"this_property": ["r²SCAN finite-difference Γ-point phonons with their ground state (16 atoms, 48 k-points, spin-polarised): 4.1 min on 16 vCPUs (AMD EPYC).", "r²SCAN single point with Berry-phase polarisation, 13 runs (16 atoms, 4×4×4 k-mesh, spin-polarised): 16 to 48 s each on 16 vCPUs (AMD EPYC), summing to 7.1 min.", "HSE06 single point (16 atoms, 16 k-points, spin-polarised): 36 s on 16 vCPUs (AMD EPYC).", "HSE06 DFPT permittivity and Born charges with their ground state (16 atoms, 16 k-points, spin-polarised): 25 min on 32 vCPUs (Intel Xeon).", "PBEsol single point (16 atoms, 30 k-points, spin-polarised): 13 s on 4 vCPUs (AMD EPYC).", "PBEsol single point (16 atoms, 120 k-points, spin-polarised): 13 s on 16 vCPUs (AMD EPYC).", "PBEsol single point (16 atoms, 120 k-points, spin-polarised): 14 s on 16 vCPUs (AMD EPYC).", "PBEsol single point with band energies, 5 runs (16 atoms, 120 k-points, spin-polarised): from 13 s (bands at 15 k-points) to 26 s (bands at 62 k-points) on 16 vCPUs (AMD EPYC), summing to 95 s.", "PBEsol DFPT permittivity and Born charges with their ground state (16 atoms, 16 k-points, spin-polarised): 1.9 min on 16 vCPUs (AMD EPYC).", "PBEsol DFPT permittivity and Born charges with their ground state (16 atoms, 72 k-points, further k-points of its own for the field's response, spin-polarised): 1.9 min on 16 vCPUs (AMD EPYC).", "PBEsol relaxation (16 atoms, 30 k-points, spin-polarised, 6 steps): 13 s on 16 vCPUs (AMD EPYC).", "PBEsol single point with band energies, 4 runs (16 atoms, 120 k-points, spin-polarised): from 13 s (bands at 15 k-points) to 29 s (bands at 77 k-points) on 16 vCPUs (AMD EPYC), summing to 73 s.", "PBEsol DFPT Γ-point phonons, permittivity and Born charges with their ground state (16 atoms, 72 k-points, 108-point k-mesh for the density and further k-points of its own for the field's response, spin-polarised): 3.9 min on 16 vCPUs (AMD EPYC).", "Together these used 20 vCPU-hours."]}}